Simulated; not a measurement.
{"formula": "Mg3Ag2Zn3", "space_group": "Pmmm", "property": "orbital make-up of the electronic states", "method": {"name": "r²SCAN, with Löwdin's projections of the states", "program": "our DFT code", "known_error": "In our tests on 61 crystals, our DFT code and VASP agreed within 0.05 eV on a centre and 1 point on a share nine times in ten, but another choice of orbitals often changes a share by 10 to 60% of itself, and typically moves a centre by 0.1 eV, or by 0.3 for an early metal's d and 0.7 for a metal's p."}, "notes": ["Our DFT code projects the states on free atoms' orbitals, made orthogonal by Löwdin's method, and our own script averages over energy, so counts and shares are approximate.", "A shell's centre is the mean energy of the middle 80% of its filled states, over all its element's atoms, and its marks are the means around their 10% and 90% points. Its count includes its share of the bonds, so a formally empty shell has one too.", "In our tests against measurement (in arXiv:1505.05245 and arXiv:2007.11150), r²SCAN put the d states of Zn and Cd 1.6 to 3.2 eV too high.", "Energies are from the Fermi level, and states are counted down to −12 eV, or −17 for Zn 3d. A shell may have gaps between its marks, so its centre is a mean and needn't be a level. Weight in a distant band can pull a mark far out, and the centre too.", "Densities of states are of both spins, and are converged to about 5%, except beside narrow peaks and in dips. Those at the Fermi level are averaged over about 0.1 eV, so beside a steep edge they take in its tail."], "caution": "Some of these results are doubtful; see the notes after them.", "structure": {"cell": {"a": 4.478, "b": 4.526, "c": 6.65}, "sites": [["Mg", "1a", 0, 0, 0], ["Mg", "1c", 0, 0, 0.5], ["Mg", "1f", 0.5, 0.5, 0], ["Ag", "2s", 0.5, 0, 0.2579], ["Zn", "1h", 0.5, 0.5, 0.5], ["Zn", "2r", 0, 0.5, 0.2673]], "relaxed_in": "r²SCAN", "starting_structure": "a calculated one from the Alexandria database"}, "values": {"filled_shells": {"Ag 4d": {"electrons_per_atom": 9.9, "centre_eV": -5.64, "lower_mark_eV": -6.3, "upper_mark_eV": -4.9}, "Zn 3d": {"electrons_per_atom": 10.0, "centre_eV": -7.79, "lower_mark_eV": -8.1, "upper_mark_eV": -7.4}}, "states_at_the_fermi_level_per_eV_per_atom": 0.24, "mean_states_per_eV_per_atom_in_ranges_from_the_fermi_level": {"−1.5 to 0 eV": 0.27, "−0.3 to 0 eV": 0.25, "0 to 0.3 eV": 0.24, "0 to 1.5 eV": 0.27}, "shares_at_the_fermi_level_percent": {"Ag 4d": 3, "Zn 3d": 1, "the rest": 97}, "states_at_the_fermi_level_per_eV_per_atom_of_its_element": {"Ag 4d": 0.025, "Zn 3d": 0.004}}, "ground_state": {"method": "r²SCAN", "program": "our DFT code", "energy_above_hull_meV_per_atom": 81, "magnetic_order": "none"}, "notes_on_the_results": {"notes": ["Within 1.5 eV of the Fermi level the density of states, per eV and atom and averaged over about 0.1 eV, is highest (0.33) at +1.20 eV. Within 1.5 eV of the Fermi level it is lowest (0.23) at +0.30 eV.", "The rest of the states lies in shells that aren't named, such as most elements' outer s, or in no orbital, as between the atoms. At the Fermi level it is so large that the named shells are a poor description. Most metals' empty p shells aren't projected on, so their neighbours' counts and shares take in part of that weight."]}, "run_times": {"this_property": ["Our DFT code, r²SCAN single point with density of states (8 atoms, 384 k-points, 2,250-point k-mesh for the density of states): 11 s on 16 vCPUs (AMD EPYC)."]}}